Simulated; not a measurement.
{"formula": "MnNb2Se4", "space_group": "C2/m", "property": "surface energy and work function", "of": {"face": "(4 0 -1)", "termination": "half a plane of Se, with half a plane of Mn at 0.11 Å, half a plane of Nb at 1.15 Å, half a plane of Se at 1.57 Å, half a plane of Se at 2.14 Å, half a plane of Nb at 2.56 Å, Se at 3.49 Å, half a plane of Mn at 3.60 Å, half a plane of Se at 3.71 Å and Nb at 4.65 Å beneath it as cut"}, "method": {"name": "r²SCAN on a slab", "program": "dft", "known_error": "In our r²SCAN tests on four faces of Fe and Ni, work functions were 0.25 to 1.0 eV too low, and Fe's mean surface energy matched measurement; other magnets' are untested."}, "notes": ["The slab was started in the crystal's magnetic order, and no other was tried at the face.", "The surface stress is rough: in our test on one face of a metal, it went from 0.8 to 1.9 N/m with the mesh and the thickness.", "The moments are sizes, for each element's outermost atoms, however deep those lie. Each is within a sphere whose radius is about 0.4 of its atom's shortest bond, so a change in that bond at the face changes the value by that alone.", "The cut isn't flat, but goes round some atoms.", "The cut breaks 7.3 Mn–Se (2.61 to 2.71 Å), 4.9 Nb–Se (2.86 Å) and 2.4 Mn–Nb (3.26 Å) bonds per nm², for the two new faces together.", "The slab is bare and stoichiometric. A learned potential (PET-OMat) chose its cut and starting positions, from which r²SCAN relaxed it. A reconstruction may have been missed, and no other thickness was tried.", "The remaining notes are on the crystal's structure and ground state.", "Without a U, r²SCAN can turn an insulating sulfide or selenide with moments into a metal, as r²SCAN did GaV₄S₈ in our tests, though most such metals had no gap in HSE06 either.", "r²SCAN can give a metal moments that are too large, or that the real one lacks, and can choose the wrong order."], "structure": {"cell": {"a": 14.09, "b": 3.565, "c": 6.341, "beta": 115.94}, "sites": [["Mn", "2a", 0, 0, 0], ["Nb", "4i", 0.2545, 0, 0.3173], ["Se", "4i", 0.1063, 0, 0.456], ["Se", "4i", 0.3597, 0, 0.0211]], "relaxed_in": "r²SCAN", "starting_structure": "a calculated one from the Alexandria database", "slab": {"atoms": 42, "thickness_A": 10.5, "surface_cell": {"a": 3.56, "b": 23.0, "gamma": 90.0}}}, "values": {"surface_energy_J_per_m2": 0.6, "work_function_eV": 4.17, "tensile_surface_stress_averaged_over_directions_N_per_m": 0.5, "outer_atoms_move_out_from_slab_middle_A": {"Se": -0.01}, "moment_within_spheres_of_topmost_atoms_μB": {"Mn": 4.13}, "their_moment_within_spheres_in_the_crystal_μB": {"Mn": 4.22}}, "ground_state": {"method": "r²SCAN", "program": "dft", "energy_above_hull_meV_per_atom": 21, "magnetic_order": "antiferromagnetic"}, "run_times": {"this_property": ["The learned potential PET-OMat, first guess at the structure, which DFT may not use (14 atoms): 9 s on 4 vCPUs (Intel Xeon).", "The learned potential PET-OMat, screening and relaxations of candidate slabs, 3 runs (at most 96 atoms): from 50 s (1 face) to 4.4 min (15 faces) on 16 vCPUs, summing to 7.3 min.", "r²SCAN relaxation in a fixed cell, 3 runs (spin-polarised, cell with vacuum): from 3.6 min (14 atoms, 55 k-points, 5 steps) to 97 min (42 atoms, 22 k-points, 6 steps) on 16 vCPUs (AMD EPYC), summing to 2.0 h.", "r²SCAN single point, 4 runs (spin-polarised): from 1.9 min (14 atoms, 768 k-points) to 33 min (42 atoms, 48 k-points, cell with vacuum) on 16 vCPUs, summing to 57 min.", "r²SCAN single point, 2 runs (spin-polarised): 7.0 min (28 atoms, 440 k-points) and 12 min (56 atoms, 40 k-points, cell with vacuum) on 32 vCPUs (AMD EPYC).", "Together these used 59 vCPU-hours.", "These runs were for 3 cuts of its faces together."]}}